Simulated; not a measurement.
{"formula": "Mn2In2O7", "space_group": "Fd-3m", "property": "magnetocrystalline anisotropy and orbital moments", "method": {"name": "r²SCAN with spin–orbit coupling, by second variation with a local stand-in for r²SCAN's exchange–correlation kernel in the spins' response", "program": "dft", "known_error": "We haven't tested its orbital moments against measurements."}, "notes": ["The crystal and its order are cubic, so to second order in the coupling no direction is favoured. The fourth-order constant that is left isn't calculated.", "Orbital moments are means over a site's atoms, within atomic spheres, in second variation, and positive where parallel to the atom's spin.", "The finest k-mesh has 64 points, with 131 empty bands and a smearing of 0.05 eV.", "An element's sites are numbered as they come in the structure.", "The remaining notes are on the crystal's structure and ground state.", "In our tests on oxides, the gap in r²SCAN with a U missed measured ones by 0.5 eV on average, and was about as often too wide as too narrow.", "r²SCAN+U can choose the wrong magnetic order, or give one to a crystal that really has none."], "structure": {"origin_choice": 2, "cell": {"a": 9.734}, "sites": [["Mn", "16c", 0, 0, 0], ["In", "16d", 0.5, 0.5, 0.5], ["O", "8b", 0.375, 0.375, 0.375], ["O", "48f", 0.3309, 0.125, 0.125]], "relaxed_in": "r²SCAN+U (U = 1.7 eV on Mn)", "starting_structure": "a calculated one from the Materials Project"}, "values": {"anisotropy_constant_MJ_per_m3": null, "spin_magnetisation_T": 0.61, "orbital_moments_μB": {"spins along a": {"Mn": -0.014}}}, "ground_state": {"method": "r²SCAN+U", "program": "dft", "energy_above_hull_meV_per_atom": 0, "magnetic_order": "ferromagnetic"}, "notes_on_the_results": {"notes": ["Spin–orbit coupling is added to the collinear state by second variation. In r²SCAN the spin moments within atomic spheres are Mn 2.57, O1 0.05 μB. This calculation leaves out the U, so its moments and gap differ from the ground state's. Without spin–orbit coupling, and on a rough k-mesh, the gap is about 1.4 eV."]}, "run_times": {"this_property": ["r²SCAN single point with force-theorem magnetic anisotropy (22 atoms, 4×4×4 k-mesh, spin-polarised): 27 s on 4 vCPUs (AMD EPYC)."]}}